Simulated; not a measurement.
{"formula": "Ca4Bi2O", "space_group": "I4/mmm", "property": "self-trapping of a carrier as a small polaron", "of": {"carrier": "electron"}, "method": {"name": "r²SCAN+rVV10 supercell at one k-point, searched from several distortions in PBEsol, with the carrier's self-interaction avoided by taking its energy from an orbital of the distorted, neutral cell and its forces from a run with a twentieth of it", "program": "VASP 6.6.1, with our DFT code for the permittivities", "known_error": "In 34 cases in oxides and halides, of which only three were free holes, it agreed with measurement on whether a carrier traps itself."}, "notes": ["A starting distortion around a single atom was calculated for Ca, and for no other element.", "The values leave out spin–orbit coupling.", "The remaining notes are on the crystal's structure and ground state.", "Without spin–orbit coupling, the gap in r²SCAN+rVV10 of a compound of Pb, Bi or Po can be far wider than the real one, as it is in PbTe and Bi₂Te₃.", "With spin–orbit coupling a gap in r²SCAN+rVV10 is usually too narrow, so it needn't be nearer the real one than the gap without."], "structure": {"cell": {"a": 4.715, "c": 16.432}, "sites": [["Ca", "4c", 0, 0.5, 0], ["Ca", "4e", 0, 0, 0.1632], ["Bi", "4e", 0, 0, 0.3594], ["O", "2a", 0, 0, 0]], "relaxed_in": "r²SCAN+rVV10", "starting_structure": "a calculated one from the Materials Project"}, "values": {"trapping_energy_eV": 0.0}, "ground_state": {"method": "r²SCAN+rVV10", "program": "our DFT code", "energy_above_hull_meV_per_atom": 0, "magnetic_order": "none"}, "notes_on_the_results": {"notes": ["The supercell has 49 atoms, and its images lie 10.5 Å apart. In that cell, at one mean-value k-point, away from Γ, VASP relaxed three starting distortions with PBEsol, in which none bound the electron, and then the likeliest of them with r²SCAN+rVV10. In r²SCAN+rVV10, at that k-point, the undistorted cell's lowest empty orbital is 79% on Ca and 21% on Bi, counting only what lies within spheres about the atoms, which would miss much of it if it is s-like.", "No self-trapped electron was found. From the likeliest starting structure it spread too far to count as localised in both functionals, even when the forces that it exerts on the atoms were artificially increased. So the trapping energy is given as 0. A large polaron, wider than the cell, isn't ruled out."]}, "run_times": {"this_property": ["Our DFT code, r²SCAN single point, 2 runs (7 atoms): 5 s (75 k-points) and 6 s (243 k-points) on 4 vCPUs (AMD EPYC).", "Our DFT code, r²SCAN single point with band energies, 3 runs (7 atoms, 75 k-points): from 5 s (bands at 12 k-points) to 8 s (bands at 39 k-points) on 4 vCPUs (AMD EPYC), summing to 18 s.", "Our DFT code, r²SCAN DFPT Γ-point phonons, permittivity and Born charges with their ground state (7 atoms, 147 k-points, 1,176-point k-mesh for the density and further k-points of its own for the field's response): 82 s on 16 vCPUs (AMD EPYC).", "Our DFT code, r²SCAN DFPT Γ-point phonons with their ground state (7 atoms, 512 k-points): 41 s on 16 vCPUs (AMD EPYC)."]}}